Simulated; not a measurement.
{"formula": "Ag6SiO4(SO4)", "space_group": "I4_1/amd", "property": "spin–orbit splittings at the band edges", "method": {"name": "r²SCAN with spin–orbit coupling", "program": "dft", "known_error": "In our tests on 11 semiconductors with no atom heavier than tellurium, r²SCAN's split-off energies were typically 5% under the measured ones (in Carrier and Wei, arXiv:cond-mat/0403409), while its gaps are usually too narrow, and its spin splittings have had only one test against measurement (Sakano et al., arXiv:1205.3005)."}, "notes": ["The bands, and so the gap, were made self-consistent with spin–orbit coupling, with no atom moved.", "The crystal has an inversion, which with time reversal keeps every level twofold, so no band's spins are split.", "The remaining notes are on the crystal's structure and ground state.", "r²SCAN puts Cu's and Ag's filled d levels too high, so such a compound's gap is typically 0.8 to 1.5 eV too narrow, and can close."], "values": {"r²SCAN_gap_without_the_coupling_eV": 0.09, "r²SCAN_gap_with_the_coupling_eV": 0.09, "valence_top_at": "Γ", "conduction_bottom_at": "Γ", "valence_spin_splitting_meV": 0, "valence_spin_splitting_coefficient_α_eV_Å": 0, "conduction_spin_splitting_meV": 0, "conduction_spin_splitting_coefficient_α_eV_Å": 0}, "structure": {"origin_choice": 2, "cell": {"a": 6.932, "c": 18.061}, "sites": [["Ag", "8e", 0, 0.25, 0.1094], ["Ag", "16f", 0.2068, 0, 0], ["Si", "4a", 0, 0.75, 0.125], ["S", "4b", 0, 0.25, 0.375], ["O", "16h", 0, 0.0543, 0.8237], ["O", "16h", 0, 0.0749, 0.4224]], "relaxed_in": "r²SCAN", "starting_structure": "a measured one from the Crystallography Open Database"}, "ground_state": {"method": "r²SCAN", "program": "dft", "energy_above_hull_meV_per_atom": 0, "magnetic_order": "none"}, "notes_on_the_results": {"notes": ["Without the coupling, neither edge is a threefold level that lies clear of the other bands, so no split-off energy is given."]}, "run_times": {"this_property": ["r²SCAN+SOC single point with band energies (32 atoms, 75 k-points, with a search for the band edges): 13 min on 16 vCPUs (Intel Xeon)."]}}